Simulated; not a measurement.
{"formula": "Y6GeAs3S2", "space_group": "C2/m", "property": "optical response and colour of a metal", "method": {"name": "r²SCAN", "program": "dft", "known_error": "In our tests on 21 metals, its reflectance near 633 nm missed the measured one by 4 percentage points in the median, but by 19 to 28 in copper, TiN and AuAl₂, and in an earlier test by 38 in VN."}, "notes": ["The spectrum is that of independent particles, without local fields or spin–orbit coupling. The free electrons' damping isn't calculated, but taken as 0.1 eV. The transitions between bands are smeared by 0.1 eV, and their lifetimes, which would smooth peaks and dips, are left out.", "A reflectance is a flat surface's at normal incidence, and the colour is that of its mirror reflection in daylight. They and ε are means over polarisations. The film is free-standing and has that mean ε, and the sunlight is AM1.5G. The sphere is far smaller than the wavelength, and a value for a range is a mean over photon energy.", "The lowest plasmon is taken as the first energy at which ε₁ rises through zero with an ε₂ under 2, or under 5 if that zero is sharp. The strongest peak of energy loss can lie far higher. Over 8 eV ε₁ often grazes zero, so the plasmon can be many eV wide, and another zero could have counted. Its energy hasn't been tested against measurement."], "values": {"unscreened_plasma_energy_of_free_electrons_eV": 3.21, "least_unscreened_plasma_energy_over_polarisations_eV": 3.11, "polarisation_of_plasmon_and_onset": "none, as they are those of the mean ε", "lowest_plasmon_eV": 16.54, "interband_onset_eV": null, "reflectance_percent": {"450 nm": 32, "550 nm": 30, "633 nm": 30, "650 nm": 30}, "permittivity_at_633_nm": {"ε1": 6.0, "ε2": 6.9}, "interband_ε2": {"0.5 eV": 7.8, "0.75 eV": 4.2, "1 eV": 4.8, "1.25 eV": 6.7, "1.5 eV": 7.4, "2 eV": 6.7, "3 eV": 8.4, "5 eV": 8.0}, "colour_CIELAB": {"L*": 62, "a*": 0, "b*": -2, "C*": 2}, "sunlight_absorbed_by_an_opaque_piece_percent": 65, "daylight_through_a_10_nm_film_percent": 49, "width_of_hyperbolic_range_eV": 0.0, "absorption_of_a_small_sphere_in_water_um2_per_um3": {"400 to 700 nm": 13, "700 to 1350 nm": 8.3}, "mean_interband_ε2_from_800_to_2500_nm": 6.0}, "structure": {"cell": {"a": 17.695, "b": 4.07, "c": 8.131, "beta": 103.25}, "sites": [["Y", "4i", 0.1652, 0, 0.0807], ["Y", "4i", 0.1659, 0, 0.5847], ["Y", "4i", 0.4997, 0, 0.7522], ["Ge", "2a", 0, 0, 0], ["As", "2c", 0, 0, 0.5], ["As", "4i", 0.3314, 0, 0.169], ["S", "4i", 0.3309, 0, 0.6617]], "relaxed_in": "r²SCAN", "starting_structure": "a calculated one from the Alexandria database"}, "ground_state": {"method": "r²SCAN", "program": "dft", "energy_above_hull_meV_per_atom": 16, "magnetic_order": "none"}, "notes_on_the_results": {"notes": ["The free electrons' plasma energy is 3.21 eV (3.3 along b, 3.2 perpendicular to the ab plane and 3.1 along a). The mean ε₁ first rises through zero at 0.92 eV, but with an ε₂ of 5.5 that is too damped to count as a plasmon. The lowest zero that is sharp, or has little loss, is the plasmon at 16.54 eV.", "Up to 8 eV, the mean ε₂ of the transitions between bands has a local peak of 8.4 at 3.1 eV. It is already over 1 at 0.3 eV, the lowest energy that is looked at, so no onset is given. A clear window, in which it stays under 1 just above the plasmon, is looked for only where the plasmon lies under 5 eV.", "At 633 nm, depending on the polarisation, the reflectance runs from 28 to 31%, a contrast of 3 points.", "Between 0.5 and 5 eV, a small sphere of it in water absorbs with its most prominent peak at 0.85 eV, where its cross-section for each volume is 18 μm² per μm³ and ε is −3.2 + 3.1i for the polarisation that absorbs most. By 5 eV that cross-section has risen further, to 42. The sphere's plasmon needs ε₁ near −3.5 and a small ε₂.", "From 6.71 eV to 7.25 eV, ε₁ is negative for one polarisation and positive for another, and that is the widest of several such stretches. But to count as hyperbolic it has to be larger in size than ε₂ in both, and no such range is 0.05 eV wide. Within that stretch it comes nearest at 6.82 eV, where ε is −0.36 + 7.6i along b and 0.31 + 6.4i at 15° from a."]}, "run_times": {"this_property": ["r²SCAN single point with independent-particle optics (12 atoms, 240 k-points, 120-point k-mesh for the optics, 180 bands, k·p interpolation between the k-points): 62 s on 16 vCPUs (AMD EPYC)."]}}